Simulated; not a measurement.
{"formula": "Sc3Pd4Ga", "space_group": "P4/mmm", "property": "electric field gradients and quadrupole couplings", "method": {"name": "r²SCAN", "program": "our DFT code", "known_error": "In our tests on 74 crystals, 83 quadrupole couplings of various elements lay typically 10% from the measured ones, and within 25% four times in five, though small ones can be far off."}, "notes": ["The gradients are for atoms at rest. Vzz is the tensor's principal value of largest size. A coupling is the size of eQVzz/h, for the isotope's tabulated quadrupole moment Q (Stone, IAEA, INDC(NDS)-0833, 2021). A site's number counts its element's sites in the structure's order.", "The gradient at Pd is what is left of large parts that cancel. In our repeats of gradients over 0.3 × 10²¹ V/m² that passed our other checks, our DFT code's and VASP's sizes differed by over a quarter at 3 of 36 sites of Pd and 12 of 55 of Pt."], "caution": "Some of these results are doubtful; see the notes after them.", "values": {"sites": {"Sc1": {"Vzz_1e21_V_per_m2": 0.34, "asymmetry": 0.0, "isotope": "45Sc", "quadrupole_coupling_size_MHz": 1.82, "highest_NQR_line_MHz": 0.391}, "Sc2": {"Vzz_1e21_V_per_m2": -0.65, "asymmetry": 0.0, "isotope": "45Sc", "quadrupole_coupling_size_MHz": 3.46, "highest_NQR_line_MHz": 0.741}, "Sc3": {"Vzz_1e21_V_per_m2": 1.3, "asymmetry": 0.0, "isotope": "45Sc", "quadrupole_coupling_size_MHz": 6.91, "highest_NQR_line_MHz": 1.48}, "Pd": {"Vzz_1e21_V_per_m2": 4.66, "asymmetry": 0.73, "isotope": "105Pd", "quadrupole_coupling_size_MHz": 74.4, "highest_NQR_line_MHz": 20.6}, "Ga": {"Vzz_1e21_V_per_m2": 1.14, "asymmetry": 0.0, "Vzz_axis": "along c", "isotope": "69Ga", "quadrupole_coupling_size_MHz": 4.7, "highest_NQR_line_MHz": 2.35}}}, "structure": {"cell": {"a": 4.575, "c": 6.47}, "sites": [["Sc", "1a", 0, 0, 0], ["Sc", "1b", 0, 0, 0.5], ["Sc", "1c", 0.5, 0.5, 0], ["Pd", "4i", 0, 0.5, 0.2546], ["Ga", "1d", 0.5, 0.5, 0.5]], "relaxed_in": "r²SCAN", "starting_structure": "a calculated one from the Alexandria database"}, "ground_state": {"method": "r²SCAN", "program": "our DFT code", "energy_above_hull_meV_per_atom": 50, "magnetic_order": "none"}, "notes_on_the_results": {"notes": ["At Ga, a coarser mesh of k-points changes the gradient by 5%.", "By Löwdin's projections, Ga's p orbital along the axis of Vzz holds 0.84 electrons, and the two across it 0.89 each on average. These counts move charge from anions to cations, so they compare only between sites with like neighbours, and to about 0.03 electron. In our tests an imbalance of under 0.2 electron followed the gradient poorly.", "At Sc1, Sc2, Sc3 and Pd, a coarser mesh of k-points may change the gradient by up to a quarter, or by 0.04 × 10²¹ V/m² where it is small."]}, "run_times": {"this_property": ["Our DFT code, r²SCAN single point with electric field gradients (8 atoms, 2,916 k-points): 12 s on 16 vCPUs (AMD EPYC).", "Our DFT code, r²SCAN single point with electric field gradients (8 atoms, 1,372 k-points): 24 s on 4 vCPUs (AMD EPYC).", "Our DFT code, r²SCAN single point (8 atoms, 640 k-points): 23 s on 4 vCPUs (AMD EPYC).", "Together these used 6.3 vCPU-minutes."]}}